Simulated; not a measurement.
{"formula": "Rb4SrPu3O12", "space_group": "Im-3m", "property": "magnetic ground state among collinear orders", "method": {"name": "r²SCAN", "program": "dft", "known_error": "On compounds of Ce, Yb and the actinides in our tests, it told rightly whether a magnet has a net moment or is an antiferromagnet in 29 of 41, and gave moments to 30 of 43 that have no magnetic order."}, "notes": ["The moments are spins alone, and a site's is that within a sphere whose radius is about 0.4 of its atom's shortest bond.", "A label such as O1 counts that element's sites, in the structure's order.", "The values with spin–orbit coupling rest on a further run, with no atom moved and the spins started along c. All the others leave it out. A small change in an actinide's spin doesn't show that the coupling matters little.", "A partly filled 5f shell has several states in r²SCAN, and a calculation can end in one that is up to 0.1 eV per atom above the lowest, with another gap and another ranking of the magnetic orders.", "The moments on plutonium are the spins alone, without the orbital moment, which opposes the spin and is usually as large or larger. The real moments on plutonium, and their order, may be quite different, or they may vanish.", "r²SCAN puts the filled 5f levels of plutonium too high and the empty ones too low, so the real gap may be much wider than r²SCAN's, as it was by 1.5 to 2 eV in our tests of three dioxides.", "The ground state's two gaps alone don't show whether spin–orbit coupling has inverted the bands.", "With spin–orbit coupling a gap in r²SCAN is usually too narrow, unless the bands are inverted, so it needn't be nearer the real one than the gap without."], "caution": "Some of these results are doubtful; see the notes after them.", "structure": {"cell": {"a": 8.688}, "sites": [["Rb", "8c", 0.25, 0.25, 0.25], ["Sr", "2a", 0, 0, 0], ["Pu", "6b", 0, 0.5, 0.5], ["O", "12d", 0.25, 0, 0.5], ["O", "12e", 0.282, 0, 0]], "relaxed_in": "r²SCAN", "starting_structure": "a calculated one from the Alexandria database"}, "values": {"magnetic_order": "ferromagnetic", "kind_of_order_is_decided_in_this_method": true, "net_moment_μB_per_formula_unit": 6.0, "magnetisation_T": 0.21, "site_moments_μB": {"Pu": 1.95, "O1": -0.12, "O2": -0.11}, "with_spin_orbit": {"sizes_of_spin_moments_μB": {"Pu": 1.79}, "net_spin_moment_μB_per_formula_unit": 5.65}, "without_it_on_the_same_k_points": {"sizes_of_spin_moments_μB": {"Pu": 1.95}, "net_spin_moment_μB_per_formula_unit": 6.0}, "list_of_orders": [{"order": "parallel spins", "energy_meV_per_magnetic_atom": 0}, {"order": "spins opposed in 1/6 of the Pu–Pu pairs at 4.34 Å and 1/3 at 6.14 Å", "energy_meV_per_magnetic_atom": 6.1}, {"order": "spins opposed in 1/3 of the Pu–Pu pairs at 4.34 Å and half at 6.14 Å", "energy_meV_per_magnetic_atom": 12.2}, {"order": "spins opposed in 1/3 of the Pu–Pu pairs at 4.34 Å and 2/3 at 6.14 Å", "energy_meV_per_magnetic_atom": 13.1}, {"order": "spins opposed in all of the Pu–Pu pairs at 4.34 Å and none at 6.14 Å", "energy_meV_per_magnetic_atom": 37}]}, "ground_state": {"method": "r²SCAN", "program": "dft", "energy_above_hull_meV_per_atom": 0}, "notes_on_the_results": {"notes": ["By their coarse meshes of k-points, the list's energies can be several meV off.", "The pairs that O bridges at over 140° are Pu–O–Pu at 4.34 Å (180°).", "This is the lowest state found from seven collinear starts. The list's distances and energies, per Pu, are from rougher runs with fewer k-points, on the structure relaxed from parallel spins. With the full k-points, and relaxed only where that promised a gain, the best other state of short period (spins opposed in 1/3 of the pairs at 4.34 Å and half at 6.14 Å) lies 11.9 meV per Pu higher. An order that turns over less often, as with two layers up and two down, or unevenly, as with one spin in four, lies closer to parallel spins, at +6.1 meV per Pu with the full k-points, but isn't counted as the best other state. The list leaves out further states, from +26 up."]}}